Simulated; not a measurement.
{"formula": "Cs2CuCmCl6", "space_group": "Fm-3m", "property": "magnetic ground state among collinear orders", "method": {"name": "r²SCAN+rVV10", "program": "dft", "known_error": "On compounds of Ce, Yb and the actinides in our tests, it told rightly whether a magnet has a net moment or is an antiferromagnet in 29 of 41, and gave moments to 30 of 43 that have no magnetic order."}, "notes": ["The moments are spins alone, and a site's is that within a sphere whose radius is about 0.4 of its atom's shortest bond.", "The values with spin–orbit coupling rest on a further run, with no atom moved and the spins started along c. All the others leave it out.", "Nearly all the compounds of Cm from which the hull is built are copies of like elements' compounds, so a missing competing phase is likelier than usual.", "r²SCAN binds monovalent Cu in halides too weakly against divalent Cu and the metal, by 0.3 to 0.5 eV for each Cu atom in our tests against measurement. So it makes the real CuCl, CuBr and CuI unstable, and halides with less Cu too stable.", "The gap of a halide in r²SCAN+rVV10 is typically 25 to 35% too narrow, by our tests.", "With spin–orbit coupling a gap in r²SCAN+rVV10 is usually too narrow, so it needn't be nearer the real one than the gap without."], "caution": "Some of these results are doubtful; see the notes after them.", "values": {"magnetic_order": "antiferromagnetic", "kind_of_order_is_decided_in_this_method": false, "net_moment_μB_per_formula_unit": 0.0, "site_moments_μB": {"Cm": [6.64, -6.64]}, "with_spin_orbit": {"sizes_of_spin_moments_μB": {"Cm": 6.46}}, "without_it_on_the_same_k_points": {"sizes_of_spin_moments_μB": {"Cm": 6.64}}, "list_of_orders": [{"order": "the ground state's order (spins opposed in half of the Cm–Cm pairs at 7.37 Å)", "energy_meV_per_magnetic_atom": -0.6}, {"order": "spins opposed in 2/3 of the Cm–Cm pairs at 7.37 Å", "energy_meV_per_magnetic_atom": -0.5}, {"order": "parallel spins", "energy_meV_per_magnetic_atom": 0}]}, "structure": {"cell": {"a": 10.421}, "sites": [["Cs", "8c", 0.25, 0.25, 0.25], ["Cu", "4a", 0, 0, 0], ["Cm", "4b", 0.5, 0.5, 0.5], ["Cl", "24e", 0.242, 0, 0]], "relaxed_in": "r²SCAN+rVV10", "starting_structure": "a guess, made by putting other elements into another crystal's structure, with its cell estimated from like compounds, by learned potentials and a fit to DFT's volumes"}, "ground_state": {"method": "r²SCAN+rVV10", "program": "dft", "energy_above_hull_meV_per_atom": 25}, "notes_on_the_results": {"notes": ["By their coarse meshes of k-points, the list's energies can be several meV off.", "The magnetic order is undecided, since the lowest states are too close to rank with confidence. One of them has a net moment of 7.0 μB per formula unit, and the values are for another. Spins are opposed in half of the Cm–Cm pairs at 7.37 Å and in all at 10.42 Å. The spins form alternating (111) layers, 6.0 Å apart. With its spins parallel, the net moment is 7.00 μB per formula unit, which counts the spin outside the spheres too. The spins lie 7.4 Å or more apart and hardly couple, so they would be paramagnetic at all but the lowest temperatures.", "This is the lowest state found from three collinear starts. The list's distances and energies, per Cm, are from rougher runs with fewer k-points, on the structure relaxed from parallel spins. With the full k-points, and relaxed only where that promised a gain, this state lies 0.3 meV per Cm below parallel spins. Relaxing this order promised next to no gain, so its structure is the one to which the parallel start relaxed."]}}